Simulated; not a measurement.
{"formula": "La5C2Br9", "space_group": "Pnma", "property": "orbital make-up of the electronic states", "method": {"name": "r²SCAN+rVV10, with Löwdin's projections of the states", "program": "our DFT code", "known_error": "In our tests on 61 crystals, our DFT code and VASP agreed within 0.05 eV on a centre and 1 point on a share nine times in ten, but another choice of orbitals often changes a share by 10 to 60% of itself, and typically moves a centre by 0.1 eV, or by 0.3 for an early metal's d and 0.7 for a metal's p."}, "notes": ["Our DFT code projects the states on free atoms' orbitals, made orthogonal by Löwdin's method, and our own script averages over energy, so counts and shares are approximate.", "A shell's centre is the mean energy of the middle 80% of its filled states, over all its element's atoms, and its marks are the means around their 10% and 90% points. Its count includes its share of the bonds, so a formally empty shell has one too.", "Energies are from the valence-band top, and states are counted down to −12 eV, or −17 for La 5d, C 2p and Br 4p. A shell may have gaps between its marks, so its centre is a mean and needn't be a level. Weight in a distant band can pull a mark far out, and the centre too.", "The shares of the highest filled and the lowest empty state are means over any states that are degenerate with them. Those within 0.3 eV can differ, since a flatter band nearby can outweigh that state.", "The rest of the states lies in shells that aren't named, such as most elements' outer s, or in no orbital, as between the atoms. Most metals' empty p shells aren't projected on, so their neighbours' counts and shares take in part of that weight.", "The d shell of La is wide enough to take in part of the neighbours' states, so its weight in the filled states can be too high.", "The f shell of La is empty in the free atom, so its count is mixed in from other states, and its weight in the filled states depends much on the projection.", "r²SCAN puts the empty f levels of La too low, so their share of the lowest empty states can be too high.", "These states are calculated without spin–orbit coupling, which would split Br 4p.", "The remaining notes are on the crystal's structure and ground state.", "The gap of a halide in r²SCAN+rVV10 is typically 25 to 35% too narrow, by our tests."], "values": {"filled_shells": {"La 5d": {"electrons_per_atom": 1.7, "centre_eV": null, "lower_mark_eV": null, "upper_mark_eV": -0.2}, "La 4f": {"electrons_per_atom": 0.2, "centre_eV": -2.18, "lower_mark_eV": -4.7, "upper_mark_eV": -0.1}, "C 2p": {"electrons_per_atom": 3.0, "centre_eV": -2.5, "lower_mark_eV": null, "upper_mark_eV": -0.2}, "Br 4p": {"electrons_per_atom": 5.4, "centre_eV": -3.9, "lower_mark_eV": -5.0, "upper_mark_eV": -2.7}}, "shares_within_0.3_eV_of_the_valence_band_top_percent": {"La 5d": 48, "C 2p": 35, "La 4f": 9, "Br 4p": 6, "the rest": 2}, "shares_within_0.3_eV_of_the_conduction_band_bottom_percent": {"La 5d": 50, "La 4f": 40, "Br 4p": 3, "C 2p": 1, "the rest": 6}, "shares_of_the_highest_filled_state_percent": {"La 5d": 40, "C 2p": 37, "La 4f": 12, "Br 4p": 9, "the rest": 2}, "shares_of_the_lowest_empty_state_percent": {"La 5d": 64, "La 4f": 25, "Br 4p": 3, "C 2p": 1, "the rest": 7}}, "structure": {"cell": {"a": 11.305, "b": 9.923, "c": 16.468}, "sites": [["La", "4c", 0.0341, 0.25, 0.0656], ["La", "4c", 0.0716, 0.25, 0.8381], ["La", "4c", 0.3627, 0.25, 0.1531], ["La", "8d", 0.1879, 0.5471, 0.4507], ["C", "4c", 0.1803, 0.25, 0.9564], ["C", "4c", 0.2536, 0.25, 0.03], ["Br", "4c", 0.1082, 0.25, 0.4436], ["Br", "4c", 0.1242, 0.25, 0.2327], ["Br", "4c", 0.3404, 0.25, 0.7881], ["Br", "8d", 0.0701, 0.0376, 0.6153], ["Br", "8d", 0.1145, 0.5717, 0.0626], ["Br", "8d", 0.1368, 0.5545, 0.8242]], "relaxed_in": "r²SCAN+rVV10", "starting_structure": "a measured one from the Crystallography Open Database"}, "ground_state": {"method": "r²SCAN+rVV10", "program": "our DFT code", "energy_above_hull_meV_per_atom": 0, "magnetic_order": "none"}, "notes_on_the_results": {"notes": ["Part of La 5d lies far down, among the s bands, which pull its lower mark down to −10.7 eV, and can pull its centre too, which comes out at −3.56 eV, so neither is given as a value.", "Part of C 2p lies far down, among the s bands, which pull its lower mark down to −8.0 eV, so that isn't given as a value."]}, "run_times": {"this_property": ["Our DFT code, r²SCAN+rVV10 single point with density of states (64 atoms, 3×3×3 k-mesh, 120-point k-mesh for the density of states): 12 min on 16 vCPUs (Intel Xeon)."]}}